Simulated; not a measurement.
{"formula": "LiGaMo2O8", "space_group": "P-1", "property": "refractive index and optical absorption", "method": {"name": "r²SCAN by independent particles, moved to HSE06's gap, without excitons, local fields, phonons or spin–orbit coupling", "program": "dft", "known_error": "In our tests on 54 crystals with direct gaps over 1.2 eV, it missed the refractive index measured below the gap by 3% on average, while Abbe numbers were about a quarter too high, and absorption near the edge was often only half the measured."}, "notes": ["The onsets share the error of HSE06's gap. In our tests on 35 oxides of early transition metals to which it gave over 4 eV, HSE06's gap was always wider than the measured one, mostly an edge of absorption, by 1.0 eV on average.", "Coordinates of k are in the reciprocal axes of the conventional cell.", "The remaining notes are on the crystal's structure and ground state.", "In a wide-gap oxide of Ti, V, Nb, Ta, Mo or W, the gap in r²SCAN is typically 0 to 15% below the measured edge of absorption, by our tests."], "values": {"refractive_index_at_long_wavelengths": 2.0, "electronic_permittivity": 4.01, "refractive_index_at_589_nm": 2.05, "refractive_index_at_589_nm_by_polarisation": {"at 55° from a": 2.03, "at 32° from b": 2.03, "at 27° from c": 2.09}, "birefringence_at_long_wavelengths": 0.057, "birefringence_at_589_nm": 0.062, "abbe_number": 28, "onset_of_direct_absorption_at_1_per_μm_eV": 5.09, "onset_above_band_gap_eV": 0.06, "onset_of_direct_absorption_at_10_per_μm_eV": 5.32, "direct_absorption_at_589_nm_per_μm": 0, "efficiency_of_an_ideal_solar_cell_0.5_μm_thick_by_direct_absorption_percent": 0.0}, "structure": {"cell": {"a": 6.719, "b": 7.09, "c": 7.309, "alpha": 91.03, "beta": 110.51, "gamma": 105.15}, "sites": [["Li", "2i", 0.229, 0.0518, 0.2496], ["Ga", "2i", 0.4048, 0.5998, 0.8199], ["Mo", "2i", 0.1774, 0.5334, 0.2842], ["Mo", "2i", 0.3314, 0.0755, 0.7872], ["O", "2i", 0.0914, 0.9822, 0.8299], ["O", "2i", 0.1146, 0.5518, 0.8465], ["O", "2i", 0.2412, 0.5396, 0.5404], ["O", "2i", 0.2525, 0.0753, 0.5381], ["O", "2i", 0.2807, 0.773, 0.2411], ["O", "2i", 0.3119, 0.3679, 0.2252], ["O", "2i", 0.422, 0.3414, 0.8887], ["O", "2i", 0.4812, 0.8837, 0.8462]], "relaxed_in": "r²SCAN", "starting_structure": "a measured one from the Crystallography Open Database"}, "ground_state": {"method": "r²SCAN", "program": "dft", "energy_above_hull_meV_per_atom": 0, "magnetic_order": "none"}, "notes_on_the_results": {"notes": ["Every transition is moved up by 1.08 eV, which makes the least direct gap 5.08 eV, as in HSE06. The band gap in HSE06 is 5.03 eV, and without phonons nothing is absorbed between the two.", "The transition across r²SCAN's least direct gap, at a point near k = (0.05, 0.42, −0.25), is weak: its Kane energy 2|p|²/m is 0.06 eV, as a mean over polarisations. The first transition at that point whose mean Kane energy is 1 eV or more lies 0.77 eV higher.", "Some polarisation reaches 1 per μm at 5.08 eV, and at 5.23 eV all of them do, a spread of 0.14 eV. The first polarisation lies at 23° from a and the last at 21° from b, 86° apart.", "Up to 12 eV, the mean ε₂, smoothed, has peaks of 7.1 at 6.0 eV and 5.0 at 9.5 eV."]}, "run_times": {"this_property": ["HSE06 single point with band energies (24 atoms, 18 k-points, bands at 9 k-points): 27 s on 16 vCPUs (AMD EPYC).", "r²SCAN single point with independent-particle optics, 2 runs (24 atoms, 60 k-points): 20 s (1 k-point for the optics, 61 empty bands) and 4.2 min (89 empty bands) on 16 vCPUs (AMD EPYC).", "Together these used 79 vCPU-minutes."]}}